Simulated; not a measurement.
{"formula": "Mg2RhIrO6", "space_group": "R3", "property": "electric field gradients and quadrupole couplings", "method": {"name": "r²SCAN", "program": "dft", "known_error": "These runs use the DFT code's usual PAW data, as the ground state did."}, "notes": ["The gradients are for atoms at rest. Vzz is the tensor's principal value of largest size. A coupling is the size of eQVzz/h, for the isotope's tabulated quadrupole moment Q (Stone, IAEA, INDC(NDS)-0833, 2021). A site's number counts its element's sites in the structure's order.", "Spin–orbit coupling is left out, which can move the gradients at and beside Ir. In our tests it moved some heavy elements' by next to nothing, and Bi's in Bi₂Se₃ by over half.", "The gradients are those of the magnetic state, whose order, uneven filling of the orbitals or slight distortion can give a site a gradient or an asymmetry that the structure's symmetry forbids. Where it makes a site's atoms differ, the largest is given. An NQR line leaves out the hyperfine field of that order, which would split it.", "The gradient at Ir depends on how its open d shell is filled, which spin–orbit coupling, left out here, can change. In our tests on four salts of Fe with nearly degenerate d orbitals, the splittings were mostly 1.6 to 3 times too large.", "The remaining notes are on the crystal's structure and ground state.", "Without a U, r²SCAN can turn an insulating oxide or halide with moments into a metal.", "The magnetic orders were compared without spin–orbit coupling, which is strong on Ir, and can change which is lowest.", "r²SCAN can give a metal moments that are too large, or that the real one lacks, and can choose the wrong order."], "caution": "The crystal's structure or ground state is in some doubt; see the notes after the results.", "structure": {"cell": {"a": 5.107, "c": 13.732}, "sites": [["Mg", "3a", 0, 0, 0], ["Mg", "3a", 0, 0, 0.4987], ["Rh", "3a", 0, 0, 0.2007], ["Ir", "3a", 0, 0, 0.7003], ["O", "9b", 0.0314, 0.3464, 0.7744], ["O", "9b", 0.0361, 0.679, 0.2759]], "relaxed_in": "r²SCAN", "starting_structure": "a calculated one from the Alexandria database"}, "values": {"sites": {"Mg1": {"Vzz_1e21_V_per_m2": 1.06, "asymmetry": 0.0, "isotope": "25Mg", "quadrupole_coupling_size_MHz": 5.11, "highest_NQR_line_MHz": 1.53}, "Mg2": {"Vzz_1e21_V_per_m2": 1.05, "asymmetry": 0.0, "isotope": "25Mg", "quadrupole_coupling_size_MHz": 5.04, "highest_NQR_line_MHz": 1.51}, "Rh": {"Vzz_1e21_V_per_m2": 4.23, "asymmetry": 0.0}, "Ir": {"Vzz_1e21_V_per_m2": 14.6, "asymmetry": 0.0, "Vzz_axis": "along c", "isotope": "191Ir", "quadrupole_coupling_size_MHz": 288, "highest_NQR_line_MHz": 144}, "O1": {"Vzz_1e21_V_per_m2": 10.2, "asymmetry": 0.3, "isotope": "17O", "quadrupole_coupling_size_MHz": 6.32, "highest_NQR_line_MHz": 1.86}, "O2": {"Vzz_1e21_V_per_m2": 10.5, "asymmetry": 0.3, "isotope": "17O", "quadrupole_coupling_size_MHz": 6.49, "highest_NQR_line_MHz": 1.91}}}, "ground_state": {"method": "r²SCAN", "program": "dft", "energy_above_hull_meV_per_atom": 90, "magnetic_order": "ferromagnetic"}, "notes_on_the_results": {"notes": ["By Löwdin's projections in the DFT code, Ir's d orbitals hold 6.89 electrons, and dxy + dx²−y² − (dxz + dyz)/2 − dz² is +0.19, with z along the axis of Vzz. These counts move charge from anions to cations, so they compare only between sites with like neighbours, and to about 0.03 electron. A positive imbalance makes Vzz more positive, but uneven p orbitals, which aren't counted, often outweigh it.", "The gradient at Ir is less sure than the known error says.", "At Mg1, Mg2, Rh, O1 and O2, a coarser mesh of k-points may change the gradient by up to a quarter, or by 0.04 × 10²¹ V/m² where it is small.", "The remaining notes are on the crystal's structure and ground state.", "The Rh and Ir ions lie on a symmetry axis and, by a rough count from the net moment, may have their d level partly filled, and no run started from a Jahn–Teller distortion that alternates from ion to ion. So r²SCAN could have missed a gap that needs such a distortion, or an order of the orbitals or charges.", "Spin–orbit coupling takes the ground state's density of states at the Fermi level from 0.29 to 0.16 per eV per atom."]}, "run_times": {"this_property": ["r²SCAN single point with electric field gradients (10 atoms, 16×16×16 k-mesh, spin-polarised): 2.2 min on 16 vCPUs (Intel Xeon).", "r²SCAN single point with electric field gradients on a coarser k-mesh as a check (10 atoms, 2,000 k-points, spin-polarised): 91 s on 16 vCPUs (Intel Xeon).", "r²SCAN single point (10 atoms, 1,024 k-points, spin-polarised): 41 s on 16 vCPUs (AMD EPYC).", "Together these used 71 vCPU-minutes."]}}